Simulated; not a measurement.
{"formula": "Na2TeI6", "space_group": "R-3", "property": "effective masses", "method": {"name": "r²SCAN+rVV10 without spin–orbit coupling or phonons, as the bare bands' conductivity masses, averaged over each edge's carriers at 300 K", "program": "The DFT code and BoltzTraP2 26.3.1", "known_error": "In our tests against HSE06 with spin–orbit coupling, r²SCAN's mean masses were 8% off for the electrons of 12 semiconductors and 13% off for the holes of nine, which were mostly too light."}, "notes": ["A carrier's mass is the harmonic mean over directions.", "The distance to the next band is the least at one k-point, among the states within 0.1 eV of the edge.", "Spin–orbit coupling on its heavy atoms can change the masses markedly.", "Coordinates of k are in the reciprocal axes of the conventional cell.", "The remaining notes are on the crystal's structure and ground state.", "The gap of a halide in r²SCAN+rVV10 is typically 25 to 35% too narrow, by our tests.", "With spin–orbit coupling a gap in r²SCAN+rVV10 is usually too narrow, so it needn't be nearer the real one than the gap without."], "caution": "Some of these results are doubtful; see the notes after them.", "structure": {"cell": {"a": 7.66, "c": 20.3}, "sites": [["Na", "6c", 0, 0, 0.326], ["Te", "3a", 0, 0, 0], ["I", "18f", 0.0166, 0.3208, 0.0864]], "relaxed_in": "r²SCAN+rVV10", "starting_structure": "a calculated one, made by putting other elements into a structure from the Materials Project or the Crystallography Open Database and relaxing it with the learned potential PET-OMat"}, "values": {"electron_mass_mₑ": 2.0, "electron_masses_by_direction_mₑ": {"in the ab plane": 3.6, "along c": 1.1}, "electron_density_of_states_mass_mₑ": 6.0, "effective_density_of_conduction_states_at_300_K_per_cm3": 3.7e+20, "conduction_bottom_at": "zone-boundary point k = (0.5, 0, 0.5)", "distance_to_the_next_conduction_band_eV": 0.0, "hole_mass_mₑ": 2.2, "hole_masses_by_direction_mₑ": {"in the ab plane": 2.9, "along c": 1.5}, "hole_density_of_states_mass_mₑ": 4.9, "effective_density_of_valence_states_at_300_K_per_cm3": 2.7e+20, "valence_top_at": "near k = (0, 0, 0.6)", "distance_to_the_next_valence_band_eV": 0.07}, "ground_state": {"method": "r²SCAN+rVV10", "program": "dft", "energy_above_hull_meV_per_atom": 0, "magnetic_order": "none"}, "notes_on_the_results": {"notes": ["With spin–orbit coupling the conduction bottom is at Γ, so the electrons' masses may differ from these."]}, "run_times": {"this_property": ["r²SCAN+rVV10 single point with band energies, 2 runs (9 atoms, 3×3×3 k-mesh): 10 s (bands at 1 k-point) and 12 s (bands at 35 k-points) on 4 vCPUs.", "r²SCAN+rVV10 single point with band energies, 4 runs (9 atoms, 3×3×3 k-mesh): from 9 s (bands at 271 k-points) to 16 s (bands at 320 k-points) on 16 vCPUs (AMD EPYC), summing to 52 s.", "BoltzTraP2, band interpolation and Boltzmann transport (9 atoms, 9 bands, 521 irreducible k-points): 9 s on 4 vCPUs (AMD EPYC).", "Together these used 16 vCPU-minutes."]}}